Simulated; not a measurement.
{"formula": "Y4Ni3FeO12", "space_group": "P-1", "property": "band gap", "method": {"name": "HSE06, without phonons or spin–orbit coupling", "program": "dft", "known_error": "In our tests HSE06 and r²SCAN disagreed on which magnets are half-metals, as on Co₂MnSi and Co₂FeSi, and we have no test of one spin's gap against measurement."}, "notes": ["HSE06 exaggerates a metal's splitting of the spins, and can make a half-metal of one that really has no such gap, or no moments.", "The calculation keeps the crystal's symmetry, so it could miss a gap that needs orbitals or charges to order, or atoms to pair.", "The remaining notes are on the crystal's structure and ground state.", "r²SCAN+U can choose the wrong magnetic order, or give one to a crystal that really has none."], "caution": "The crystal's structure or ground state is in some doubt; see the notes after the results.", "structure": {"cell": {"a": 5.605, "b": 5.188, "c": 7.441, "alpha": 90.13, "beta": 89.62, "gamma": 90.17}, "sites": [["Y", "2i", 0.0751, 0.5208, 0.2448], ["Y", "2i", 0.4194, 1.0193, 0.7553], ["Ni", "1a", 0, 0, 0], ["Ni", "1b", 0, 0, 0.5], ["Ni", "1e", 0.5, 0.5, 0], ["Fe", "1h", 0.5, 0.5, 0.5], ["O", "2i", 0.0297, 0.8958, 0.751], ["O", "2i", 0.1896, 0.3032, 0.9495], ["O", "2i", 0.3132, 0.8, 0.4483], ["O", "2i", 0.3111, 0.8026, 0.0511], ["O", "2i", 0.1947, 0.3059, 0.5534], ["O", "2i", 0.4702, 0.3977, 0.2499]], "relaxed_in": "r²SCAN+U (U = 2.4 eV on Ni and 2.5 eV on Fe)", "starting_structure": "a guess, made by putting other elements into another crystal's structure, and relaxing or resizing it with learned potentials"}, "values": {"band_gap_eV": 0.0, "gap_of_one_spin_eV": 3.69, "sizes_of_the_largest_moments_within_atomic_spheres_μB": {"Fe": 3.79, "Ni": 1.25, "O": 0.1}}, "ground_state": {"method": "r²SCAN+U", "program": "dft", "energy_above_hull_meV_per_atom": 4, "band_gap_eV": 0.0, "magnetic_order": "ferromagnetic"}, "notes_on_the_results": {"notes": ["It is a half-metal in HSE06: the minority spin has a gap of 3.69 eV, with the Fermi level about 1.6 eV above the gap's lower edge.", "In r²SCAN+U it is a half-metal too.", "The remaining notes are on the crystal's structure and ground state.", "The crystal's relaxation moved far from the starting structure.", "The crystal comes out as a metal with its U, which suits insulators: a U favours moments, and an order of charges or orbitals that would open a gap can be missed."]}, "run_times": {"this_property": ["HSE06 single point with band energies, 2 runs (20 atoms, 72 k-points, bands at 10 k-points, spin-polarised): 2.4 to 3.5 min each on 16 vCPUs (AMD EPYC).", "PBEsol+U single point, 2 runs (20 atoms, 12 k-points, spin-polarised): 10 to 14 s each on 4 vCPUs (AMD EPYC).", "PBEsol+U search for the lowest filling of the orbitals (20 atoms, 12 k-points, spin-polarised, light settings): 2.3 min on 4 vCPUs (AMD EPYC).", "Together these used 1.8 vCPU-hours."]}}